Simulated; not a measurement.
{"formula": "CrWF6", "space_group": "R-3", "property": "surface energy and band edges", "of": {"face": "(1 0 -1 4)", "termination": "F, with F at 0.75 Å and CrWF2 at 1.80 Å beneath it as cut"}, "method": {"name": "r²SCAN+U (U = 1 eV on Cr and 3 eV on W) on a slab, with HSE06 for the band edges that are marked so", "program": "dft", "known_error": "Magnets with a gap are untested, and on ten faces of other crystals ionisation energies were on average 0.8 eV too low in r²SCAN and 0.4 eV off in HSE06, and up to 1.7 and 1.1 too low. No slab in those tests had a U."}, "notes": ["The slab was started in the crystal's magnetic order, and no other was tried at the face.", "The band edges are the crystal's own, and leave out the face's states in the gap.", "The moments are sizes, for each element's outermost atoms, however deep those lie. Each is within a sphere whose radius is about 0.4 of its atom's shortest bond, so a change in that bond at the face changes the value by that alone.", "The cut isn't flat, but goes round some atoms.", "The cut breaks 10.6 Cr–F (1.91 Å) bonds per nm², for the two new faces together.", "With a U, the d or f electrons at a face may have several states, and no other was sought.", "The slab is bare and stoichiometric. A learned potential (PET-OMat) chose its cut and starting positions, from which r²SCAN+U relaxed it, with its middle held. A reconstruction may have been missed.", "The remaining notes are on the crystal's structure and ground state.", "The gap in r²SCAN+U may be too narrow, but a U on Mo or W can also open a gap in a crystal that is really a metal.", "The magnetic orders were compared without spin–orbit coupling, which is strong on W, and can change which is lowest.", "r²SCAN+U can choose the wrong magnetic order, or give one to a crystal that really has none."], "caution": "The crystal's structure or ground state is in some doubt; see the notes after the results.", "values": {"surface_energy_J_per_m2": 0.9, "ionisation_energy_eV": 6.59, "electron_affinity_eV": 4.23, "ionisation_energy_hse06_eV": 5.96, "electron_affinity_hse06_eV": 3.72, "gap_at_face_eV": 1.68, "filled_surface_states_above_valence_top_eV": 0.54, "empty_surface_states_below_conduction_bottom_eV": 0.13, "tensile_surface_stress_averaged_over_directions_N_per_m": -0.3, "outer_atoms_move_out_from_slab_middle_A": {"F": -0.2}, "moment_within_spheres_of_topmost_atoms_μB": {"Cr": 3.03, "W": 0.83}, "their_moment_within_spheres_in_the_crystal_μB": {"Cr": 2.36, "W": 1.51}}, "structure": {"cell": {"a": 5.065, "c": 13.957}, "sites": [["Cr", "3a", 0, 0, 0], ["W", "3b", 0, 0, 0.5], ["F", "18f", 0.0159, 0.3715, 0.7463]], "relaxed_in": "r²SCAN+U (U = 1 eV on Cr and 3 eV on W)", "starting_structure": "a calculated one from the Alexandria database", "slab": {"atoms": 48, "thickness_A": 16.4, "surface_cell": {"a": 5.06, "b": 7.47, "gamma": 90.0}}}, "ground_state": {"method": "r²SCAN+U", "program": "dft", "energy_above_hull_meV_per_atom": 0, "magnetic_order": "ferrimagnetic", "kind_of_order_is_decided_in_this_method": false}, "notes_on_the_results": {"notes": ["The values leave out spin–orbit coupling, which takes the crystal's gap from 2.36 to 2.22 eV, and can move both band edges.", "The remaining notes are on the crystal's structure and ground state.", "The magnetic order is undecided, since the lowest states are too close to rank with confidence."]}, "run_times": {"this_property": ["The learned potential PET-OMat, first guess at the structure, which DFT may not use (8 atoms): 9 s on 4 vCPUs (AMD EPYC).", "The learned potential PET-OMat, screening and relaxations of candidate slabs, 3 runs (at most 96 atoms): from 52 s (1 face) to 9.7 min (14 faces) on 16 vCPUs (AMD EPYC), summing to 13 min.", "r²SCAN+U relaxation in a fixed cell, 6 runs (spin-polarised, cell with vacuum): from 33 s (24 atoms, 12 k-points, 8 steps) to 92 s (48 atoms, 12 k-points, 6 steps) on 16 vCPUs (AMD EPYC), summing to 5.2 min.", "r²SCAN+U single point, 9 runs (spin-polarised, cell with vacuum): from 15 s (24 atoms, 9 k-points) to 44 s (56 atoms, 12 k-points) on 16 vCPUs (AMD EPYC), summing to 4.6 min.", "r²SCAN+U single point, 3 runs (8 atoms, spin-polarised): from 12 s (108 k-points) to 14 s (120 k-points) on 4 vCPUs (AMD EPYC), summing to 40 s.", "r²SCAN+U single point with band energies, 3 runs (spin-polarised, cell with vacuum): from 72 s (48 atoms, 12 k-points, bands at 29 k-points) to 2.2 min (56 atoms, 12 k-points, bands at 29 k-points) on 16 vCPUs (AMD EPYC), summing to 4.9 min.", "r²SCAN+U single point with band energies (8 atoms, 4×4×4 k-mesh, bands at 1 k-point, spin-polarised): 7 s on 4 vCPUs (AMD EPYC).", "HSE06 single point with band energies (8 atoms, 4×4×4 k-mesh, bands at 1 k-point, spin-polarised): 17 s on 16 vCPUs (AMD EPYC).", "PBEsol+U single point (8 atoms, 3×3×3 k-mesh, spin-polarised): 4 s on 4 vCPUs (AMD EPYC).", "HSE06 single point (8 atoms, 4×4×4 k-mesh, spin-polarised): 25 s on 16 vCPUs (AMD EPYC).", "HSE06 single point, 3 runs (spin-polarised, cell with vacuum): from 87 s (24 atoms, 9 k-points) to 2.6 min (40 atoms, 6 k-points) on 16 vCPUs (AMD EPYC), summing to 5.7 min.", "Together these used 9.1 vCPU-hours.", "These runs were for 3 cuts of its faces together."]}}